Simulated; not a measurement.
{"formula": "VO2", "space_group": "P4/ncc", "property": "vacancy", "of": {"defect": "O vacancy", "site": ["O", "16g", 0.0905, 0.0889, 0.3757], "charge": 0}, "method": {"name": "r²SCAN+U (U = 1 eV on V) supercell, relaxed in a fixed cell", "program": "dft"}, "notes": ["It is in an antiferromagnetic supercell of 96 atoms that repeats every 11.4 Å.", "With a U, the energy of elemental O has a shift that is fitted to measured formation enthalpies.", "In the compound the chemical potential of O is at most its element's, and wherever it is lower, the vacancy costs less by as much.", "Only the neutral defect was calculated, though in a crystal with a gap a charged one may cost less.", "An element's sites are numbered in the order in which the structure lists them.", "The remaining notes are on the crystal's structure and ground state.", "r²SCAN+U can choose the wrong magnetic order, or give one to a crystal that really has none.", "A U can give moments to a compound with one d electron that really has none, as it does the metal SrVO₃, and VO₂, whose ions really pair."], "caution": "The crystal's structure or ground state is in some doubt; see the notes after the results.", "structure": {"origin_choice": 2, "cell": {"a": 8.463, "c": 7.63}, "sites": [["V", "16g", 0.0475, 0.7272, 0.1256], ["O", "16g", 0.0905, 0.0889, 0.3757], ["O", "16g", 0.0981, 0.744, 0.3756]], "relaxed_in": "r²SCAN+U (U = 1 eV on V)", "starting_structure": "a calculated one from the Materials Project"}, "values": {"formation_energy_with_its_atom_put_in_its_element_eV": 3.97, "element_as": "O₂'s fitted energy", "change_of_net_moment_muB": 2.0}, "ground_state": {"method": "r²SCAN+U", "program": "dft", "energy_above_hull_meV_per_atom": 15, "magnetic_order": "antiferromagnetic"}, "notes_on_the_results": {"notes": ["Of the sites that DFT relaxed, the cheapest is O1.", "Relaxing moves the nearest atoms: 2 V by 0.10 to 0.35 Å outwards.", "The crystal's gap in r²SCAN+U is 0.99 eV, and the vacancy leaves 1.0 electrons in it, about 0.5 eV above the valence band. Further filled levels lie up to about 0.2 eV above the valence band.", "Taken as a simple anion's, the vacancy frees two electrons. A U can hold them on single atoms, so relaxations were started with them on chosen atoms, and with none chosen. In the lowest, they go mainly to 1 V at 1.7 Å and 1 V at 1.9 Å from the empty site. The moment within those atoms' spheres is 1.3 to 1.4 μB, against 0.7 in the crystal. Every start ended in that state. Other placements may be lower.", "A learned potential (PET-OMat) gave DFT its first guess, and found no other low minimum by pushing the atoms around this vacancy. A further site was relaxed only with that potential, which puts O2 higher, though it can misrank them.", "The remaining notes are on the crystal's structure and ground state.", "The crystal lies 15 meV per atom above another structure of this formula, one from our own calculations in space group P2_1/c.", "Another structure of this formula, a measured one (COD 3000344) in space group P2_1/c, lies 6 meV per atom below the crystal."]}, "run_times": {"this_property": ["The learned potential PET-OMat, relaxations of a supercell with a vacancy (95 atoms, 2 defect positions): 3.0 min on 16 vCPUs (Intel Xeon).", "r²SCAN+U relaxation in a fixed cell, 4 runs (2×2×2 k-mesh, spin-polarised): from 2.1 min (96 atoms, 5 steps) to 8.8 min (95 atoms, 10 steps) on 16 vCPUs (AMD EPYC), summing to 23 min.", "r²SCAN+U single point, 3 runs (spin-polarised): from 18 s (48 atoms, 16 k-points) to 2.5 min (95 atoms, 16 k-points) on 16 vCPUs (AMD EPYC), summing to 3.2 min.", "Together these used 7.9 vCPU-hours.", "Its runs, timed or not, include those on the perfect crystal, but not any shared ones behind its element's energy."]}}